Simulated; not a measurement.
{"formula": "CaFeF4", "space_group": "I4/mcm", "property": "phonon spectrum", "method": {"name": "harmonic phonons by finite displacements in r²SCAN+U", "program": "Our DFT code for the forces and phonopy 4.13 for the interpolation, with our own scripts for the force constants and sums", "known_error": "In our tests of r²SCAN, 11 of 136 crystals with a measured structure had an imaginary mode, and in 7 crystals whose lowest mode was at 20i to 73i cm⁻¹, VASP's lay within 9 cm⁻¹ of it."}, "notes": ["The force constants are from frozen waves at 4 distinct wavevectors, on a superlattice that is at least 10 Å across.", "The LO–TO splitting is from Born charges and ε∞ found by perturbation theory in our DFT code with PBEsol+U, on the crystal as relaxed in PBEsol+U, with a U of 3.5 eV on Fe, so the longitudinal modes and the highest frequency are less sure than the rest.", "The optical frequencies at Γ are without the shift of the longitudinal modes.", "The zone's boundary is listed only where a wave doubles the cell.", "The dispersion's lines are in the reciprocal axes of the conventional cell, and run from Γ up to the wave that doubles the primitive cell. A point with * is interpolated, which is least sure for the lowest branches, and can make a real mode imaginary. At ζ = 0 the longitudinal modes have their shift for that direction.", "A negative frequency is an imaginary one.", "Wavevectors q are in the reciprocal axes of the conventional cell.", "The remaining notes are on the crystal's structure and ground state.", "In our tests on five chlorides and bromides, the gap in r²SCAN with a U was up to 1.5 eV too narrow. We have tested no fluoride, whose gap may be several eV too narrow.", "r²SCAN+U can choose the wrong magnetic order, or give one to a crystal that really has none."], "caution": "Some of these results are doubtful; see the notes after them.", "values": {"has_imaginary_modes": true, "most_imaginary_frequency_cm-1": -74, "most_imaginary_at": "q = (1/2, 1/2, 0)", "highest_frequency_cm-1": 520, "optical_frequencies_at_gamma_cm-1": [-73, -73, -47, 26, 26, 54, 165, 183, 202, 204, 204, 211, 233, 233, 248, 249, 254, 254, 274, 274, 301, 318, 318, 330, 330, 343, 374, 392, 407, 412, 412, 457, 467], "highest_longitudinal_frequency_at_gamma_cm-1": 520, "frequencies_at_zone_boundary_cm-1": {"q = (1/2, 1/2, 0)": [-74, -63, 53, 77, 95, 132, 136, 138, 139, 150, 156, 161, 170, 193, 206, 230, 236, 248, 250, 280, 282, 289, 304, 307, 313, 314, 319, 322, 340, 381, 399, 409, 431, 446, 461, 472], "q = (0, 0, 1)": [-71, -71, -57, -57, 90, 107, 107, 125, 134, 147, 147, 182, 189, 191, 191, 201, 211, 220, 220, 226, 250, 269, 308, 308, 322, 322, 322, 322, 346, 372, 434, 442, 442, 446, 488, 510], "q = (1/2, 0, 1/2)": [-53, -53, -42, -42, 91, 91, 110, 110, 156, 156, 181, 181, 198, 198, 220, 220, 238, 238, 261, 261, 264, 264, 293, 293, 306, 306, 320, 320, 380, 380, 401, 401, 448, 448, 476, 476]}, "dispersion_cm-1": {"(ζ, 0, 0)": {"ζ = 0": [-73, -47, 0, 0, 0, 26, 26, 54, 69, 165, 183, 202, 204, 211, 215, 233, 248, 249, 253, 254, 254, 274, 274, 301, 318, 318, 330, 343, 374, 384, 392, 407, 412, 457, 467, 494], "ζ = 1/2*": [-59, -47, -46, -36, 71, 94, 106, 126, 150, 155, 156, 197, 199, 205, 219, 227, 235, 240, 248, 264, 274, 278, 279, 284, 305, 307, 317, 331, 357, 379, 404, 416, 449, 450, 470, 477], "ζ = 1": [-71, -71, -57, -57, 90, 107, 107, 125, 134, 147, 147, 182, 189, 191, 191, 201, 211, 220, 220, 226, 250, 269, 308, 308, 322, 322, 322, 322, 346, 372, 434, 442, 442, 446, 488, 510]}, "(ζ, ζ, 0)": {"ζ = 0": [-73, -47, 0, 0, 0, 26, 26, 54, 69, 165, 183, 202, 204, 211, 215, 233, 248, 249, 253, 254, 254, 274, 274, 301, 318, 318, 330, 343, 374, 384, 392, 407, 412, 457, 467, 494], "ζ = 1/4*": [-70, -41, 28, 46, 59, 66, 79, 123, 139, 151, 175, 187, 194, 195, 224, 234, 239, 251, 254, 268, 270, 271, 279, 295, 305, 320, 321, 333, 369, 387, 399, 410, 415, 454, 459, 487], "ζ = 1/2": [-74, -63, 53, 77, 95, 132, 136, 138, 139, 150, 156, 161, 170, 193, 206, 230, 236, 248, 250, 280, 282, 289, 304, 307, 313, 314, 319, 322, 340, 381, 399, 409, 431, 446, 461, 472]}, "(0, 0, ζ)": {"ζ = 0": [-73, -73, 0, 0, 0, 26, 26, 54, 75, 165, 183, 202, 204, 204, 211, 233, 233, 248, 249, 254, 254, 274, 274, 318, 318, 330, 330, 336, 343, 374, 407, 412, 412, 457, 467, 520], "ζ = 1/2*": [-74, -74, -51, -51, 82, 82, 82, 97, 97, 168, 183, 183, 183, 195, 195, 202, 211, 233, 251, 251, 253, 298, 298, 308, 308, 308, 329, 329, 344, 373, 418, 429, 429, 460, 471, 517], "ζ = 1": [-71, -71, -57, -57, 90, 107, 107, 125, 134, 147, 147, 182, 189, 191, 191, 201, 211, 220, 220, 226, 250, 269, 308, 308, 322, 322, 322, 322, 346, 372, 434, 442, 442, 446, 488, 510]}}, "density_of_states": {"bin_width_cm-1": 40, "percent_of_modes": [1, 3, 7, 7, 10, 10, 12, 13, 6, 4, 7, 8, 2], "percent_imaginary": 8.9}, "mean_frequency_cm-1": null, "zero_point_energy_meV_per_atom": null, "vibrational_entropy_J_per_K_mol_atoms": null, "isochoric_heat_capacity_J_per_K_mol_atoms": null}, "structure": {"cell": {"a": 5.338, "c": 10.679}, "sites": [["Ca", "4a", 0, 0, 0.25], ["Fe", "4d", 0, 0.5, 0], ["F", "16l", 0.1996, 0.6996, 0.1265]], "relaxed_in": "r²SCAN+U (U = 2.5 eV on Fe)", "starting_structure": "a calculated one from the Alexandria database"}, "ground_state": {"method": "r²SCAN+U", "program": "our DFT code", "energy_above_hull_meV_per_atom": 46, "magnetic_order": "antiferromagnetic"}, "notes_on_the_results": {"notes": ["There are imaginary modes at 4 of the 4 wavevectors that were calculated. The lowest calculated mode is 74i cm⁻¹ at q = (1/2, 1/2, 0). It has 88% of its kinetic energy on Fe and 11% on F, and moves the atoms mostly perpendicular to c. Fe moves furthest. So the crystal would distort at 0 K, unless zero-point motion prevents it. Heat can make such a structure stable, which harmonic phonons can't show.", "The sums over the modes don't count as values, since they need every mode to be real. With every imaginary mode, which is 8.9% of all, taken as a real one of the same size, the sums over the zone give a mean frequency of 246 cm⁻¹, a zero-point energy of 45.7 meV per atom, and at 298 K an entropy of 27.3 and a heat capacity of 21.7 J/(K·mol of atoms).", "The forces are those of its calculated antiferromagnetic order at 0 K.", "The remaining notes are on the crystal's structure and ground state.", "Learned potentials relaxed some other structures of this formula and put them higher, and DFT didn't calculate them, so one may still be lower."]}, "run_times": {"this_property": ["Our DFT code, r²SCAN+U single point (12 atoms, 128 k-points, spin-polarised): 20 s on 4 vCPUs (AMD EPYC).", "Our DFT code, r²SCAN+U single point, 27 runs (spin-polarised): from 19 s (12 atoms, 128 k-points) to 54 s (24 atoms, 64 k-points) on 16 vCPUs (AMD EPYC), summing to 17 min.", "Our DFT code, PBEsol+U single point, 5 runs (12 atoms, spin-polarised): from 7 s (32 k-points, light settings) to 16 s (245 k-points) on 4 vCPUs (AMD EPYC), summing to 50 s.", "Our DFT code, PBEsol+U search for the lowest filling of the orbitals, 2 runs (12 atoms, 16 k-points, spin-polarised, light settings): 5 to 14 s each on 4 vCPUs (AMD EPYC).", "Our DFT code, PBEsol+U relaxation (12 atoms, 75 k-points, spin-polarised, 6 steps): 18 s on 4 vCPUs (AMD EPYC).", "Our DFT code, PBEsol+U single point with band energies (12 atoms, 245 k-points, bands at 103 k-points, spin-polarised): 14 s on 16 vCPUs (AMD EPYC).", "Our DFT code, PBEsol+U single point with band energies (12 atoms, 245 k-points, bands at 33 k-points, spin-polarised): 25 s on 4 vCPUs (AMD EPYC).", "Our DFT code, PBEsol+U DFPT permittivity and Born charges with their ground state (12 atoms, 75 k-points, further k-points of its own for the field's response, spin-polarised): 40 s on 16 vCPUs (AMD EPYC).", "phonopy, phonon spectrum and thermal properties from given force constants (12 atoms): 4 s on 4 vCPUs (AMD EPYC).", "phonopy, phonon density of states from given force constants (12 atoms): 2 s on 4 vCPUs (AMD EPYC).", "phonopy, phonon dispersion from given force constants (12 atoms): 2 s on 4 vCPUs (AMD EPYC).", "Together these used 4.9 vCPU-hours."]}}